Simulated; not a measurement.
{"formula": "Ta2WMo2Si3", "space_group": "Ibam", "property": "plasma frequency and Fermi velocity", "method": {"name": "r²SCAN", "program": "The DFT code and BoltzTraP2 26.3.1", "known_error": "In our tests on 28 metals, its plasma frequencies missed the measured ones by 13% in the median and were mostly too high, most of all in the magnets Fe and FeSn, at 1.7 and 2.6 times the measured."}, "notes": ["BoltzTraP2 interpolated the bands from 1219 irreducible k-points. The sums over the Fermi surface are at 300 K, without spin–orbit coupling. The plasma frequency is Drude's, unscreened. All electrons are taken to have one mean free path λ, which isn't calculated. Correlations that make electrons heavier are left out."], "values": {"plasma_frequency_eV": 2.81, "rms_fermi_velocity_1e5_m_per_s": 3.3, "resistivity_times_mean_free_path_1e-16_ohm_m2": 21.7, "lowest_plasma_frequency_eV": 2.33, "highest_plasma_frequency_eV": 3.23, "resistivity_times_mean_free_path_along_best_axis_1e-16_ohm_m2": 16.4, "resistivity_times_mean_free_path_along_worst_axis_1e-16_ohm_m2": 29.8}, "structure": {"cell": {"a": 9.679, "b": 9.779, "c": 5.026}, "sites": [["Ta", "8j", 0.2264, 0.422, 0], ["W", "4a", 0, 0, 0.25], ["Mo", "8j", 0.0754, 0.719, 0], ["Si", "4b", 0.5, 0, 0.25], ["Si", "8j", 0.1639, 0.166, 0]], "relaxed_in": "r²SCAN", "starting_structure": "a calculated one, made by putting other elements into a structure from the Materials Project or the Crystallography Open Database and relaxing it with the learned potential PET-OMat"}, "ground_state": {"method": "r²SCAN", "program": "dft", "energy_above_hull_meV_per_atom": 25, "magnetic_order": "none"}, "notes_on_the_results": {"notes": ["The plasma frequency is 3.23 eV along c, 2.81 along a and 2.33 along b, with a root mean square of 2.81. On their own k-mesh, these sums have 0.41 states per eV and atom at the Fermi level.", "The resistivity times λ is 16.4 × 10⁻¹⁶ Ω m² along c, 22.8 along a and 29.8 along b, with a harmonic mean of 21.7."]}, "run_times": {"this_property": ["r²SCAN single point with band energies, 8 runs (16 atoms, 180 k-points): from 12 s (bands at 59 k-points) to 38 s (bands at 320 k-points) on 16 vCPUs (AMD EPYC), summing to 3.5 min.", "BoltzTraP2, band interpolation and Boltzmann transport, 4 runs (16 atoms, 8 bands): from 3 s (59 irreducible k-points) to 9 s (1,219 irreducible k-points) on 4 vCPUs (AMD EPYC), summing to 19 s.", "Together these used 56 vCPU-minutes."]}}